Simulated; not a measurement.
{"formula": "Mn13Ga9", "space_group": "C2/m", "property": "relaxed structure and formation energy", "method": {"name": "r²SCAN", "program": "dft", "known_error": "On magnetic metals in our tests, it missed measured formation enthalpies by 0.08 eV per atom and volumes by 2% on average. Its competing phases and elements may have used any of our builds. Put on one zero, their energies agreed within 0.13 meV per atom in nine of ten, but about one magnetic run in fifty ended in another state."}, "notes": ["A learned potential took the relaxation's first steps, and DFT finished it. No distortion of lower symmetry was looked for, except any that an order of spins or orbitals brings, so the crystal may be unstable against one.", "The hull is built from a list of measured and predicted phases of these elements, in the same method. Most of those were relaxed by a learned potential and then loosely by DFT, which in a few left the potential's cell as it was.", "In our tests the cohesive energies of 22 transition metals missed by 0.4 eV per atom on average, and a compound carries its elements' errors in proportion.", "The states at the Fermi level are averaged over about 0.1 eV.", "A label such as Mn1 counts that element's sites, in the structure's order.", "The formation energy is relative to antiferromagnetic δ-Mn (lower in r²SCAN than its usual form) and α-Ga.", "Our list of phases has no other structure of this formula, so none was compared.", "r²SCAN can give a metal moments that are too large, or that the real one lacks, and can choose the wrong order.", "r²SCAN's large moments on Mn made several metals' volumes over 5% too large in our tests."], "caution": "Some of these results are doubtful; see the notes after them.", "structure": {"cell": {"a": 10.565, "b": 8.36, "c": 9.001, "beta": 125.16}, "sites": [["Mn", "2a", 0, 0, 0], ["Mn", "4f", 0.25, 0.25, 0.5], ["Mn", "4h", 0, 0.2756, 0.5], ["Mn", "4i", 0.2586, 0, 0.0202], ["Mn", "4i", 0.4355, 0, 0.6807], ["Mn", "8j", 0.1893, 0.2634, 0.1596], ["Ga", "2b", 0, 0.5, 0], ["Ga", "4i", 0.1526, 0, 0.6186], ["Ga", "4i", 0.2855, 0, 0.3336], ["Ga", "8j", 0.0425, 0.2095, 0.8069]], "relaxed_in": "r²SCAN", "before_relaxation": {"source": "a guess, made by putting other elements into another crystal's structure, and relaxing or resizing it with learned potentials", "space_group": "C2/m", "cell": {"a": 10.577, "b": 8.323, "c": 9.015, "beta": 125.27}, "sites": [["Mn", "2a", 0, 0, 0], ["Mn", "4f", 0.25, 0.25, 0.5], ["Mn", "4h", 0, 0.279, 0.5], ["Mn", "4i", 0.258, 0, 0.0227], ["Mn", "4i", 0.4438, 0, 0.6815], ["Mn", "8j", 0.1989, 0.2657, 0.159], ["Ga", "2b", 0, 0.5, 0], ["Ga", "4i", 0.1576, 0, 0.6057], ["Ga", "4i", 0.279, 0, 0.3318], ["Ga", "8j", 0.0319, 0.2065, 0.8047]]}}, "values": {"formation_energy_eV_per_atom": -0.178, "energy_above_hull_meV_per_atom": 35, "cohesive_energy_eV_per_atom": 3.25, "band_gap_eV": 0.0, "states_at_fermi_level_per_eV_per_atom": 0.65, "unenhanced_sommerfeld_coefficient_mJ_per_K2_per_mol_of_atoms": 1.52, "density_g_per_cm3": 6.86, "volume_Å3_per_atom": 14.77, "magnetic_order": "antiferromagnetic", "kind_of_order_is_decided_in_this_method": true, "net_moment_μB_per_formula_unit": 0.0, "dimensions_of_bonding": 3, "is_polar": false, "nearest_neighbours_Å": {"Mn–Ga": 2.54, "Mn–Mn": 2.63}, "neighbours": {"Mn1 and Mn2": "6 Mn at 2.63 to 2.76 Å and 6 Ga at 2.68 to 2.80 Å", "Mn3": "6 Ga (2 at 2.59, 2 at 2.64 and 2 at 2.66 Å) and 6 Mn (2 at 2.65, 2 at 2.81 and 2 at 2.95 Å)", "Mn4": "7 Ga (4 at 2.63 to 2.67 and 3 at 2.99 to 3.11 Å) and 6 Mn at 2.63 to 2.83 Å", "Mn5": "6 Ga at 2.54 to 3.02 Å and 5 Mn (2 at 2.68, 1 at 2.77 and 2 at 2.81 Å)", "Mn6": "6 Ga at 2.55 to 2.68 Å and 5 Mn at 2.75 to 2.95 Å", "Ga1": "8 Mn (2 at 2.54, 4 at 2.58 and 2 at 2.66 Å)", "Ga2": "8 Mn at 2.62 to 3.11 Å and 3 Ga (1 at 2.65 and 2 at 3.09 Å)", "Ga3": "10 Mn at 2.55 to 3.02 Å", "Ga4": "9 Mn at 2.59 to 2.99 Å and 2 Ga at 3.09 and 3.17 Å"}, "lowest_mixture_of_other_formulas": [{"formula": "MnGa", "space_group": "P4/mmm", "share_of_atoms": 0.636, "formation_energy_eV_per_atom": -0.236, "structure_is_from": "the Materials Project"}, {"formula": "Mn3Ga", "space_group": "I4/mmm", "share_of_atoms": 0.364, "formation_energy_eV_per_atom": -0.172, "structure_is_from": "the Materials Project"}], "energy_above_that_mixture_meV_per_atom": 35}, "notes_on_the_results": {"notes": ["A non-collinear magnetic order, of which none was calculated, is likely to be lower.", "In its magnetic order, a distortion shifts atoms by up to 0.05 Å, which is averaged out in the structure that is given."]}, "run_times": {"relaxation_and_ground_state": ["The learned potential PET-OMat, first guess at the structure, which DFT may not use (22 atoms): 13 s on 4 vCPUs (AMD EPYC).", "r²SCAN single point (22 atoms, 36 k-points, spin-polarised): 34 s on 4 vCPUs (AMD EPYC).", "r²SCAN single point, 37 runs (spin-polarised): from 20 s (22 atoms, 144 k-points, light settings) to 2.9 min (44 atoms, 144 k-points) on 16 vCPUs, summing to 25 min.", "r²SCAN relaxation, 6 runs (spin-polarised): from 38 s (22 atoms, 128 k-points, 4 steps) to 1.9 min (44 atoms, 60 k-points, 6 steps) on 16 vCPUs (AMD EPYC), summing to 7.6 min.", "r²SCAN single point with band energies (44 atoms, 144 k-points, bands at 113 k-points, spin-polarised): 7.1 min on 16 vCPUs (AMD EPYC).", "Together these used 11 vCPU-hours."]}}